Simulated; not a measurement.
{"formula": "Co3Al4", "space_group": "R-3m", "property": "orbital make-up of the electronic states", "method": {"name": "r²SCAN, with Löwdin's projections of the states", "program": "our DFT code", "known_error": "In our tests on 61 crystals, our DFT code and VASP agreed within 0.05 eV on a centre and 1 point on a share nine times in ten, but another choice of orbitals often changes a share by 10 to 60% of itself, and typically moves a centre by 0.1 eV, or by 0.3 for an early metal's d and 0.7 for a metal's p."}, "notes": ["Our DFT code projects the states on free atoms' orbitals, made orthogonal by Löwdin's method, and our own script averages over energy, so counts and shares are approximate.", "A shell's centre is the mean energy of the middle 80% of its filled states, over all its element's atoms, and its marks are the means around their 10% and 90% points. Its count includes its share of the bonds, so a formally empty shell has one too.", "Energies are from the Fermi level, and states are counted down to −12 eV, or −17 for Al 3p. A shell may have gaps between its marks, so its centre is a mean and needn't be a level. Weight in a distant band can pull a mark far out, and the centre too.", "Densities of states are of both spins, and are converged to about 5%, except beside narrow peaks and in dips. Those at the Fermi level are averaged over about 0.1 eV, so beside a steep edge they take in its tail.", "The rest of the states lies in shells that aren't named, such as most elements' outer s, or in no orbital, as between the atoms. Most metals' empty p shells aren't projected on, so their neighbours' counts and shares take in part of that weight.", "The remaining notes are on the crystal's structure and ground state.", "r²SCAN puts the magnetic metals Cr, Fe and Co too low in energy beside many of their compounds, so one that has been made can seem unstable, most of all where that element is among its competing phases."], "caution": "The crystal's structure or ground state is in some doubt; see the notes after the results.", "structure": {"cell": {"a": 4.003, "c": 19.221}, "sites": [["Co", "3a", 0, 0, 0], ["Co", "6c", 0, 0, 0.2546], ["Al", "6c", 0, 0, 0.1285], ["Al", "6c", 0, 0, 0.3805]], "relaxed_in": "r²SCAN", "starting_structure": "a calculated one from the Alexandria database"}, "values": {"filled_shells": {"Co 3d": {"electrons_per_atom": 8.1, "centre_eV": -1.62, "lower_mark_eV": -3.5, "upper_mark_eV": -0.6}, "Al 3p": {"electrons_per_atom": 2.2, "centre_eV": -3.76, "lower_mark_eV": -7.7, "upper_mark_eV": -1.0}}, "states_at_the_fermi_level_per_eV_per_atom": 0.66, "mean_states_per_eV_per_atom_in_ranges_from_the_fermi_level": {"−1.5 to 0 eV": 1.36, "−0.3 to 0 eV": 0.64, "0 to 0.3 eV": 0.54, "0 to 1.5 eV": 0.32}, "shares_at_the_fermi_level_percent": {"Co 3d": 69, "Al 3p": 22, "the rest": 10}, "states_at_the_fermi_level_per_eV_per_atom_of_its_element": {"Co 3d": 1.06, "Al 3p": 0.25}}, "ground_state": {"method": "r²SCAN", "program": "our DFT code", "energy_above_hull_meV_per_atom": 99, "magnetic_order": "antiferromagnetic", "kind_of_order_is_decided_in_this_method": false}, "notes_on_the_results": {"notes": ["Within 1.5 eV of the Fermi level the density of states, per eV and atom and averaged over about 0.1 eV, is highest (2.03) at −0.80 eV. It stays above half of that from −1.93 to −0.53 eV, which reaches beyond those 1.5 eV. Within 1.5 eV of the Fermi level it is lowest (0.17) at +0.90 eV.", "The remaining notes are on the crystal's structure and ground state.", "The magnetic order is undecided, since the lowest states are too close to rank with confidence. DFT often gives a metal weak moments that the real one lacks, so this one's may not be real."]}, "run_times": {"this_property": ["Our DFT code, r²SCAN single point with density of states (14 atoms, 324 k-points, 1,600-point k-mesh for the density of states, spin-polarised): 54 s on 16 vCPUs (AMD EPYC)."]}}